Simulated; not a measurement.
{"formula": "Ba12SrAg6", "space_group": "Im-3", "property": "relaxed structure and formation energy", "method": {"name": "r²SCAN", "program": "dft", "known_error": "On alloys and other crystals with few anions or none in our tests, it missed measured formation enthalpies by 0.05 eV per atom and volumes by 1.5% on average. Its competing phases and elements may have used any of our builds. Put on one zero, their energies agreed within 0.13 meV per atom in nine of ten, but about one magnetic run in fifty ended in another state."}, "notes": ["A learned potential took the relaxation's first steps, and DFT finished it. No distortion of lower symmetry was looked for, except any that an order of spins or orbitals brings, so the crystal may be unstable against one.", "The hull is built from a list of measured and predicted phases of these elements, in the same method. Most of those were relaxed by a learned potential and then loosely by DFT, which in a few left the potential's cell as it was.", "In our tests the cohesive energies of 22 transition metals missed by 0.4 eV per atom on average, and a compound carries its elements' errors in proportion.", "The states at the Fermi level are averaged over about 0.1 eV.", "The formation energy is relative to bcc Ba, fcc Sr (ferromagnetic in r²SCAN, unlike the real metal; the moments lower that metal by about 8 meV per Sr atom) and fcc Ag.", "Our list of phases has no other structure of this formula, so none was compared.", "r²SCAN can give a metal moments that are too large, or that the real one lacks, and can choose the wrong order."], "caution": "Some of these results are doubtful; see the notes after them.", "values": {"formation_energy_eV_per_atom": -0.158, "energy_above_hull_meV_per_atom": 19, "cohesive_energy_eV_per_atom": 2.45, "band_gap_eV": 0.0, "states_at_fermi_level_per_eV_per_atom": 0.84, "unenhanced_sommerfeld_coefficient_mJ_per_K2_per_mol_of_atoms": 1.97, "density_g_per_cm3": 4.31, "volume_Å3_per_atom": 48.29, "magnetic_order": "ferromagnetic", "kind_of_order_is_decided_in_this_method": false, "net_moment_μB_per_formula_unit": 0.84, "dimensions_of_bonding": 3, "is_polar": false, "nearest_neighbours_Å": {"Ag–Ag": 2.84, "Ba–Ag": 3.35, "Ba–Sr": 4.46}, "neighbours": {"Ba": "3 Ag (1 at 3.35 and 2 at 3.47 Å), 6 Ba (1 at 4.45, 4 at 4.50 and 1 at 4.51 Å) and 1 Sr at 4.46 Å", "Sr": "12 Ba at 4.46 Å [icosahedron]", "Ag": "1 Ag at 2.84 Å and 6 Ba (2 at 3.35 and 4 at 3.47 Å)"}, "lowest_mixture_of_other_formulas": [{"formula": "BaAg", "space_group": "Pnma", "share_of_atoms": 0.622, "formation_energy_eV_per_atom": -0.267, "structure_is_from": "the Materials Project"}, {"formula": "Ba13Sr2", "space_group": "P-1", "share_of_atoms": 0.367, "formation_energy_eV_per_atom": -0.022, "structure_is_from": "Alexandria"}, {"formula": "Ba2Sr3Ag4", "space_group": "P2_1/c", "share_of_atoms": 0.011, "formation_energy_eV_per_atom": -0.25, "structure_is_from": "Alexandria"}], "energy_above_that_mixture_meV_per_atom": 19}, "structure": {"cell": {"a": 12.243}, "sites": [["Ba", "24g", 0, 0.1818, 0.3159], ["Sr", "2a", 0, 0, 0], ["Ag", "12e", 0.116, 0, 0.5]], "relaxed_in": "r²SCAN", "before_relaxation": {"source": "a calculated one from the Alexandria database", "space_group": "Im-3", "cell": {"a": 12.214}, "sites": [["Ba", "24g", 0, 0.1839, 0.3101], ["Sr", "2a", 0, 0, 0], ["Ag", "12e", 0.1168, 0, 0.5]]}}, "notes_on_the_results": {"notes": ["The relaxed crystal is itself among the listed phases, one from Alexandria.", "The magnetic order is undecided, since no order with opposed spins was tried."]}, "run_times": {"relaxation_and_ground_state": ["The learned potential PET-MAD, first guess at the structure, which DFT may not use (19 atoms): 12 s on 4 vCPUs (Intel Xeon).", "r²SCAN single point, 4 runs (19 atoms): from 24 s (32 k-points, light settings) to 1.8 min (32 k-points, spin-polarised, light settings) on 4 vCPUs (Intel Xeon), summing to 5.1 min.", "r²SCAN relaxation, 6 runs (19 atoms): from 12 s (5×5×5 k-mesh, 2 steps) to 5.5 min (4×4×4 k-mesh, spin-polarised, 9 steps) on 16 vCPUs, summing to 11 min.", "r²SCAN single point with band energies (19 atoms, 5×5×5 k-mesh, bands at 23 k-points, spin-polarised): 1.8 min on 16 vCPUs (Intel Xeon).", "Together these used 3.7 vCPU-hours."]}}